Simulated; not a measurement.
{"defect": "Ge in place of In", "place": "0.7 Å into the amorphous In₃GaZn₂O₈ from interface 2, amorphous In₃GaZn₂O₈ over amorphous HfO₂", "stack": "amorphous HfO₂ on amorphous In₃GaZn₂O₈", "series": ["an impurity on one In site of amorphous In₃GaZn₂O₈ (at atom In39) in a stack of amorphous HfO₂ on amorphous In₃GaZn₂O₈, by its element"], "model": "The clean cell has 260 atoms and is 11.0 × 11.0 Å in the plane. It repeats 14 Å of amorphous In₃GaZn₂O₈ and 12 Å of amorphous HfO₂, with no vacuum. The periodic stack has 14 Å of amorphous In₃GaZn₂O₈ and 12 Å of amorphous HfO₂, with two abrupt interfaces and no hydrogen. Both glasses were melted and quenched together, with walls to keep their cations from mixing, on the learned potential NEP89, and then annealed on the learned potential PET-MAD, while a restraint kept the layers from polarising along the normal. This one was chosen from 8 that r²SCAN relaxed, by their energies, gaps, built-in fields and odd coordinations. It was quenched as InGaZnO₄, and In then replaced half of the Ga, evenly in depth and on the sites with more neighbours. r²SCAN aged it by keeping whichever of 812 local disturbances lowered it, and relaxed its atoms and its period at a fixed area. The glass rearranged on that replacement, with atoms moving by up to 2.3 Å, so a site may have other neighbours than in the InGaZnO₄ stack. The disorder of so small a cell leaves a built-in field of about 0.4 V/nm in the amorphous In₃GaZn₂O₈, in r²SCAN. It is one model of many possible local structures.", "method": "Plane-wave PAW DFT in our DFT code, with waves that fade out about a cutoff of 510 eV and end at 561, the one k-point (¼, ¼, ¼) and 0.01 eV of Gaussian smearing. The meta-GGA r²SCAN and the screened hybrid HSE06 each relaxed all the atoms, at a fixed lattice. The learned potential PET-MAD, which knows no charge, relaxed 44 starts near this site and proposed 14 forms. Rough neutral single points, and then the relaxed states' orbitals, suggested which charges could be stable with the Fermi level between about -0.2 and 3.9 eV on HSE06's scale below. No charge past ±4 was tried, nor past ±2 in a cell that differs from the clean one only by an O atom or an added H. r²SCAN relaxed the likeliest forms, and some that were built by rule, with the charge +1, 0 or −1. In each charge that it held, it also relaxed any new form among the lowest two that another learned potential found from those forms and 32 or more distortions. That search had two rounds, whose starts and forms are counted together, repeats included. The second had more and other distortions, and handed up to twice as many forms to r²SCAN. HSE06 relaxed the lowest of them and further starts, with the charge +1, 0 or −1. Each charge's lowest state was then solved again, in every functional, with a free spin and a search for lower electronic states. A charge counts only if it stays at the defect. Its periodic images are removed by this study's own solution of Komsa and Pasquarello's model, with a Gaussian charge and a fitted dipole between layers of calculated permittivity, lined up at the far atoms. As a check, HSE06 relaxed each state again in a cell of twice the area, without that search. A layer's band edges are calculated apart, in the same functional on a k-mesh, and lined up by the potential at its inner atoms. They are the bulk material's, and lack a thin layer's confinement, though a monolayer's are those of the lone sheet. A crystal's have r²SCAN's shift from spin–orbit coupling, which nothing else has, and a glass's lie in the tails of its bands. No energy has vibrations or temperature.", "known_errors": "Against 10 measured levels of dangling bonds at Si and SiC under SiO₂, HSE06 was 0.58 eV off on average (28% of the gap). That failed our check, as it did no better between like cases than predicting no change. On Si its +1/0 levels were on average 0.31 eV too low (28%), and its 0/−1 levels 0.13 eV too high (12%). On SiC those of a C adatom over a second-layer C, which may not be the measured centre, were 2.01 eV too high (62%). Against 46 measured levels of main-group defects in bulk crystals, placed in the middle of such stacks' channels, HSE06 gave a value for 43, and was 0.13 eV off on average (7% of the gap). That missed our marks, but beat predicting no change between like cases. Against 24 measured levels of transition metals placed likewise, HSE06 was 0.18 eV off on average (13% of the gap). That passed our check. Against 9 measured levels in insulators, which are less surely assigned, HSE06 gave a value for 7, and was 0.54 eV off on average (8% of the insulator's calculated gap), mostly too low. That missed our marks, but beat predicting no change between like cases. Against 36 measured valence offsets at insulators, HSE06 was 0.73 eV off on average (36% of their size), mostly too low. That missed our marks, but beat predicting no change between like cases. HSE06's isotropic hyperfine couplings were a median of 22% from 9 measured ones. That missed our marks, but beat predicting no change between like cases. A 4×4 k-mesh moved r²SCAN's formation energies of seven defects by up to 0.03 eV (about 1%) in a stack on Si that is 12 Å wide, and a Si vacancy's by 0.18 eV (about 5%) in one of 11 Å. The search for forms had one round unless the method says two, and it can miss a lower one, above all in a glass. After one round, a harder search put some charge over 0.1 eV lower in r²SCAN in 18 of 70 random defects, by 0.55 eV on average (19% of those formation energies) and up to 1.3. After two, a third round did so in 8 of 50 others, by 0.47 eV on average (23% of those formation energies) and up to 1.0. A state with fewer than two unpaired electrons had our DFT code's light search for lower electronic states, and its standard one lowered none of 180 such states. In 139 defects, VASP's r²SCAN levels on the same structures differed by 0.02 eV on average (0.8% of the first layer's HSE06 gap).", "notes": ["A level within about 1 eV of an edge of amorphous In₃GaZn₂O₈ may be that of a carrier which the glass traps by itself, beside the defect.", "At a level outside the gap of amorphous In₃GaZn₂O₈, one of the two charges would in time give its carrier to those bands. It stays at the defect here, since this thin cell's gap is wider or its own atoms hold it."], "conventions": "Edges, levels and orbitals count from each functional's own valence edge of amorphous In₃GaZn₂O₈, where that layer comes nearest to the defect. A formation energy has the Fermi level there, and exchanges atoms with Ge and tetragonal In. A solid element has its r²SCAN structure, a dense k-mesh, and no spin unless it's Cr, Mn, Fe, Co or Ni. A hybrid's energy for a metal is a doubtful zero, as the program often warned there of an unstable state, and its search lowered Co and Ni by 0.1 to 0.3 eV an atom. Atoms keep their numbers in the clean stack. The near atoms' places count from the defect's centre, with z across the layers. Each is at its periodic image nearest that, so a bond may cross the cell's edge. An IAO charge is an atom's charge in our DFT code's intrinsic atomic orbitals. A distortion includes any shift of whole layers against each other, which so small a cell can exaggerate.", "the_site_in_the_clean_stack_in_HSE06": {"atoms": [{"atom": "In39", "bonds_angstrom": ["O 2.118", "O 2.139", "O 2.157", "O 2.259", "O 2.313", "O 2.335"], "iao_charge": 1.18}]}, "band_edges_eV": {"HSE06": {"amorphous In₃GaZn₂O₈": {"valence": 0.0, "conduction": 2.26}, "amorphous HfO₂": {"valence": 0.01, "conduction": 5.56}}, "HISS": {"amorphous In₃GaZn₂O₈": {"valence": 0.0, "conduction": 3.19}, "amorphous HfO₂": {"valence": 0.01, "conduction": 6.37}}, "TASK": {"amorphous In₃GaZn₂O₈": {"valence": 0.0, "conduction": 2.07}, "amorphous HfO₂": {"valence": -0.17, "conduction": 5.14}}, "r²SCAN": {"amorphous In₃GaZn₂O₈": {"valence": 0.0, "conduction": 1.18}, "amorphous HfO₂": {"valence": -0.09, "conduction": 4.35}}}, "lowest held charges as the Fermi level rises through the gap of amorphous In₃GaZn₂O₈": {"HSE06": ["+1"], "HISS": ["+1"], "TASK": ["+1"], "r²SCAN": ["+1"]}, "charge_transition_levels": [{"charges": "+1/0", "eV": {"HSE06": 3.81, "HISS": 4.42, "TASK": 3.26}, "against amorphous In₃GaZn₂O₈": {"over the conduction edge": ["HSE06", "HISS", "TASK"]}, "in_HSE06": {"both_charges_can_be_the_lowest": false, "mass_weighted_distortion_angstrom_root_u": 13.5, "note": "The two charges differ in their bonds, so the distortion and any relaxation energy include that rebonding, which may have a barrier.", "from the edges of amorphous In₃GaZn₂O₈, eV": {"over_valence": 3.81, "under_conduction": -1.54}, "from the edges of amorphous HfO₂, eV": {"over_valence": 3.8, "under_conduction": 1.76}, "at the fixed atoms of charge 0": {"vertical_level_eV": 1.67, "relaxation_energy_eV": 2.14}, "eV in a cell of twice the area": 3.81}}, {"charges": "+1/−1", "eV": {"HSE06": 3.28, "HISS": 3.88, "TASK": 2.7, "r²SCAN": 2.37}, "against amorphous In₃GaZn₂O₈": {"over the conduction edge": ["HSE06", "HISS", "TASK", "r²SCAN"]}, "in_HSE06": {"both_charges_can_be_the_lowest": true, "mass_weighted_distortion_angstrom_root_u": 17.1, "note": "The two charges differ in their bonds, so the distortion and any relaxation energy include that rebonding, which may have a barrier.", "from the edges of amorphous In₃GaZn₂O₈, eV": {"over_valence": 3.28, "under_conduction": -1.01}, "from the edges of amorphous HfO₂, eV": {"over_valence": 3.27, "under_conduction": 2.29}, "eV in a cell of twice the area": 3.3}}, {"charges": "0/−1", "eV": {"HSE06": 2.75, "HISS": 3.33, "TASK": 2.15}, "against amorphous In₃GaZn₂O₈": {"over the conduction edge": ["HSE06", "HISS", "TASK"]}, "in_HSE06": {"both_charges_can_be_the_lowest": false, "mass_weighted_distortion_angstrom_root_u": 7.6, "note": "The two charges differ in their bonds, so the distortion and any relaxation energy include that rebonding, which may have a barrier.", "from the edges of amorphous In₃GaZn₂O₈, eV": {"over_valence": 2.75, "under_conduction": -0.48}, "from the edges of amorphous HfO₂, eV": {"over_valence": 2.74, "under_conduction": 2.82}, "at the fixed atoms of charge −1": {"vertical_level_eV": 1.38, "relaxation_energy_eV": 1.37}, "eV in a cell of twice the area": 2.79}}], "U = E(q+1) + E(q−1) − 2E(q), in eV, by q": {"0": {"HSE06": -1.06, "HISS": -1.09, "TASK": -1.12}}, "charge_states": [{"charge": "+1", "formation_energy_eV": {"HSE06": -2.07, "HISS": -2.44, "r²SCAN": -0.81}, "in_HSE06": {"net_spin_moment_mu_B": 0, "atoms": [{"atom": "Ge261", "bonds_angstrom": {"O61": 1.79, "O125": 1.813, "O70": 1.849, "O181": 1.886, "O225": 1.899}, "iao_charge": 1.53}, {"atom": "In27", "bonds_angstrom": {"O181": 2.04, "O81": 2.107, "O75": 2.144, "O234": 2.165, "O240": 2.231}, "iao_charge": 1.18, "iao_charge_in_the_clean_stack": 1.16}, {"atom": "O207", "bonds_angstrom": {"Hf149": 2.095, "In31": 2.133, "Hf150": 2.215}, "bond_angles_degrees": [103.4, 109.9, 134.9], "iao_charge": -0.82, "iao_charge_in_the_clean_stack": -0.83}, {"atom": "In36", "bonds_angstrom": {"O220": 2.031, "O102": 2.12, "O69": 2.129, "O133": 2.305, "O240": 2.37, "O222": 2.434}, "iao_charge": 1.19, "iao_charge_in_the_clean_stack": 1.18}, {"atom": "O181", "bonds_angstrom": {"Ga7": 1.877, "Ge261": 1.886, "In27": 2.04, "Hf150": 2.814}, "bond_angles_degrees": [77.7, 79.8, 102.2, 105.0, 124.2, 130.3], "iao_charge": -0.8, "iao_charge_in_the_clean_stack": -0.81}, {"atom": "In38", "bonds_angstrom": {"O98": 2.014, "O203": 2.051, "O134": 2.099, "O228": 2.163, "O62": 2.227}, "iao_charge": 1.15, "iao_charge_in_the_clean_stack": 1.16}, {"atom": "O133", "bonds_angstrom": {"Ga7": 1.915, "Ga10": 1.917, "Zn43": 2.128, "In36": 2.305}, "bond_angles_degrees": [86.8, 96.5, 98.0, 104.4, 129.3, 130.3], "iao_charge": -0.89, "iao_charge_in_the_clean_stack": -0.9}, {"atom": "Hf155", "bonds_angstrom": {"O256": 2.047, "O186": 2.053, "O230": 2.096, "O189": 2.117, "O192": 2.119, "O106": 2.368, "O125": 2.528}, "iao_charge": 1.55, "iao_charge_in_the_clean_stack": 1.55}], "new_bonds_angstrom": {"In27–O240": 2.23, "In36–O133": 2.3, "O61–Ge261": 1.79, "O70–Ge261": 1.85, "O125–Ge261": 1.81, "Hf150–O181": 2.81, "O181–Ge261": 1.89, "O225–Ge261": 1.9}, "broken_bonds_angstrom": {"In27–O207": 2.81, "In36–O181": 3.28, "In38–O133": 3.16, "Hf155–O238": 3.12}, "largest_move_of_a_host_atom_angstrom": {"within 5 Å": 0.93, "beyond": 0.43}, "included_correction_for_periodic_images_eV": 0.07, "near_atoms_angstrom": {"Ge261": [0.2, -0.14, -0.06], "O125": [-1.44, -0.48, -0.74], "O70": [-0.23, -1.02, 1.5], "O225": [0.67, 1.33, -1.17], "O181": [1.82, 0.47, 0.68], "O61": [1.14, -1.18, -1.18], "O102": [-0.28, 1.77, 2.28], "Zn50": [-2.33, -1.01, 1.44], "Ga7": [1.96, 2.27, 0.15], "Hf150": [2.58, 0.24, -2.02], "In32": [0.0, -3.17, 1.1], "O204": [-1.75, 1.98, -2.09], "Hf162": [-2.03, 0.1, -2.76], "O75": [2.13, -2.56, 1.22], "O230": [-2.14, -2.81, 0.71], "In27": [3.18, -0.73, 1.61], "O106": [-0.98, -1.77, -3.11], "O192": [-0.26, -3.51, -1.18], "Hf155": [-2.24, -2.79, -1.38], "O240": [2.13, -0.08, 3.47], "O207": [3.67, -1.43, -1.06], "O256": [-3.42, -1.37, -2.26], "In36": [1.44, 2.19, 3.45], "O133": [2.79, 2.93, 1.73], "In31": [3.16, -3.41, -0.45], "O81": [4.85, 0.54, 1.87], "Ga10": [2.1, 4.72, 1.67], "O222": [0.87, 4.51, 3.02], "O234": [4.51, -2.27, 2.36], "O189": [-2.34, -3.99, -3.12], "O220": [0.26, 2.29, 5.1], "O186": [-3.53, -4.27, -0.8], "Zn43": [4.43, 2.16, 2.85], "O69": [3.32, 2.27, 4.44], "Hf149": [-5.49, -1.45, -2.06], "O62": [4.95, -4.28, 0.08], "O228": [-5.06, 3.45, 2.76], "O134": [-4.14, -4.92, 2.1], "O98": [-5.43, 4.17, -0.33], "O203": [3.52, -5.46, 2.55], "In38": [5.17, 5.0, 1.46]}}, "change of HSE06's formation energy in a cell of twice the area, eV": 0.0, "higher_forms_without_the_electronic_search": {"r²SCAN": [{"eV_higher": 0.1, "net_spin_moment_mu_B": 0, "new_bonds_angstrom": {"In27–O240": 2.19, "In35–O230": 2.24, "In36–O133": 2.35, "O61–Ge261": 1.78, "O70–Ge261": 1.91, "O125–Ge261": 1.79, "Hf151–O207": 2.72, "O181–Ge261": 1.86, "O225–Ge261": 1.97}, "broken_bonds_angstrom": {"In27–O207": 3.55, "In32–O230": 2.86, "In36–O181": 3.1, "In38–O133": 3.13, "O125–Hf155": 2.9, "Hf155–O238": 3.67}}, {"eV_higher": 0.42, "net_spin_moment_mu_B": 0, "new_bonds_angstrom": {"O61–Ge261": 1.81, "O70–Ge261": 1.78, "O125–Ge261": 1.77, "O225–Ge261": 1.81}, "broken_bonds_angstrom": {"In37–O70": 2.53}}]}}, {"charge": "0", "formation_energy_eV": {"HSE06": 1.74, "HISS": 1.98}, "in_HSE06": {"net_spin_moment_mu_B": 1, "atoms": [{"atom": "Ge261", "bonds_angstrom": {"O125": 1.829, "O61": 1.864, "O70": 1.954, "O225": 2.149}, "bond_angles_degrees": [76.5, 93.4, 95.2, 105.5, 112.8, 153.5], "iao_charge": 1.17}, {"atom": "In27", "bonds_angstrom": {"O181": 2.054, "O75": 2.089, "O81": 2.117, "O234": 2.212, "O240": 2.227}, "iao_charge": 1.16, "iao_charge_in_the_clean_stack": 1.16}, {"atom": "O207", "bonds_angstrom": {"Hf149": 2.1, "In31": 2.113, "Hf150": 2.193}, "bond_angles_degrees": [104.7, 111.3, 137.8], "iao_charge": -0.82, "iao_charge_in_the_clean_stack": -0.83}], "new_bonds_angstrom": {"In27–O240": 2.23, "O61–Ge261": 1.86, "O70–Ge261": 1.95, "O125–Ge261": 1.83, "O225–Ge261": 2.15}, "broken_bonds_angstrom": {"In27–O207": 3.04}, "largest_move_of_a_host_atom_angstrom": {"within 5 Å": 0.48, "beyond": 0.15}, "hirshfeld_spins": {"Ge261": 0.42, "O225": 0.13, "O70": 0.1, "O125": 0.08}, "hyperfine_couplings_MHz": [{"atom": "Ge261", "isotope": "Ge-73", "isotropic": -924.9, "principal_values": [-949.9, -913.5, -911.2]}, {"atom": "O225", "isotope": "O-17", "isotropic": -102.8, "principal_values": [-147.5, -80.7, -80.3]}, {"atom": "O70", "isotope": "O-17", "isotropic": -113.4, "principal_values": [-146.1, -97.3, -96.7]}, {"atom": "O125", "isotope": "O-17", "isotropic": -60.2, "principal_values": [-88.9, -45.9, -45.7]}], "localised_orbitals": [{"eV": 2.06, "spin": "up", "filling": 1.0, "share_on_the_near_atoms": 0.86, "largest_shares": {"Ge261": 0.37, "O225": 0.13, "O70": 0.1, "O125": 0.08}}, {"eV": 3.98, "spin": "down", "filling": 0.0, "share_on_the_near_atoms": 0.46, "largest_shares": {"Ge261": 0.2, "O225": 0.06, "O70": 0.05, "O125": 0.04}}], "included_correction_for_periodic_images_eV": 0.0, "near_atoms_angstrom": {"Ge261": [0.0, 0.0, 0.0], "O125": [-1.54, -0.59, -0.8], "O61": [1.14, -0.99, -1.09], "O70": [-0.28, -1.09, 1.6], "O225": [1.02, 1.5, -1.16], "O181": [2.08, 1.21, 1.41], "O102": [-0.45, 1.76, 2.35], "Zn50": [-2.35, -1.09, 1.6], "O204": [-1.57, 1.93, -1.98], "Ga7": [2.21, 2.5, 0.1], "Hf150": [2.62, 0.32, -2.07], "In32": [0.03, -3.18, 1.09], "O75": [2.16, -2.31, 1.26], "Hf162": [-2.02, 0.11, -2.77], "In27": [3.15, -0.52, 1.69], "O230": [-2.17, -2.81, 0.74], "O192": [-0.26, -3.43, -1.17], "O207": [3.65, -1.4, -1.17], "O240": [2.09, -0.27, 3.63], "In31": [3.14, -3.29, -0.37], "O81": [4.93, 0.62, 1.83], "O234": [4.52, -2.12, 2.35], "Hf149": [-5.48, -1.45, -2.12]}}, "change of HSE06's formation energy in a cell of twice the area, eV": 0.01}, {"charge": "−1", "formation_energy_eV": {"HSE06": 4.49, "HISS": 5.31, "r²SCAN": 3.92}, "in_HSE06": {"net_spin_moment_mu_B": 0, "atoms": [{"atom": "Ge261", "bonds_angstrom": {"O125": 1.912, "O70": 2.077, "O61": 2.12}, "bond_angles_degrees": [88.8, 91.2, 104.0], "iao_charge": 0.85}], "new_bonds_angstrom": {"O61–Ge261": 2.12, "O70–Ge261": 2.08, "O125–Ge261": 1.91}, "largest_move_of_a_host_atom_angstrom": {"within 5 Å": 0.35, "beyond": 0.18}, "localised_orbitals": [{"eV": 1.75, "spin": "both", "filling": 1.0, "share_on_the_near_atoms": 0.86, "largest_shares": {"Ge261": 0.37, "O125": 0.1, "O70": 0.1, "O225": 0.09}}], "included_correction_for_periodic_images_eV": 0.06, "near_atoms_angstrom": {"Ge261": [-0.18, 0.13, 0.12], "O61": [1.15, -0.88, -1.19], "O125": [-1.64, -0.7, -0.8], "O70": [-0.39, -1.18, 1.72], "O225": [1.21, 1.73, -1.28], "O181": [2.22, 1.24, 1.43], "O102": [-0.41, 1.76, 2.44], "O204": [-1.5, 1.9, -1.91], "Zn50": [-2.39, -1.16, 1.69], "O75": [2.1, -2.29, 1.21], "Hf150": [2.59, 0.41, -2.1], "In32": [0.01, -3.17, 1.11], "Ga7": [2.26, 2.53, 0.1], "Hf162": [-2.05, 0.12, -2.74], "In27": [3.27, -0.54, 1.25], "O192": [-0.3, -3.4, -1.15], "O230": [-2.27, -2.88, 0.78]}}, "change of HSE06's formation energy in a cell of twice the area, eV": 0.05, "higher_forms_without_the_electronic_search": {"HSE06": [{"eV_higher": 0.08, "net_spin_moment_mu_B": 0, "new_bonds_angstrom": {"Zn49–O99": 2.21, "Zn50–O125": 2.08, "O70–Ge261": 1.92, "O102–Ge261": 2.0, "O181–Ge261": 2.03}, "broken_bonds_angstrom": {"Zn50–O103": 2.39}}], "r²SCAN": [{"eV_higher": 0.06, "net_spin_moment_mu_B": 0, "new_bonds_angstrom": {"Zn50–O125": 2.12, "O70–Ge261": 1.92, "O102–Ge261": 2.01, "O181–Ge261": 2.04}}]}}], "charges_tried_and_not_held": {"r²SCAN": {"0": "an electron lay in the stack's own empty states, wholly or in part"}}, "agreement_of_the_functionals": {"formation_energies_of_one_sign": "3 of 3"}, "run_times": ["r²SCAN relaxation in our DFT code, 15 runs (260 atoms): 135 to 1,418 s each on 16 vCPUs (AMD EPYC, AMD EPYC 9755, Intel Xeon).", "search of the defect's forms with the learned potential PET-MAD, 2 runs (260 atoms): 375 to 456 s each on 16 vCPUs (AMD EPYC).", "r²SCAN single point with a search for lower states in our DFT code, 3 runs (260 atoms): 209 to 655 s each on 32 vCPUs (AMD EPYC, Intel Xeon).", "r²SCAN rough single points on the proposed forms in our DFT code, 3 runs (260 atoms): 171 to 926 s each on 16 vCPUs (AMD EPYC, Intel Xeon).", "relaxations with a learned potential, and not DFT, 4 runs (260 atoms): 8 to 18 s each on one shared H100.", "HSE06 relaxation in our DFT code (260 atoms): 35 s on one H200.", "HSE06 single point with a search for lower states in our DFT code (260 atoms): 1,199 s on 32 vCPUs (AMD EPYC).", "HSE06 relaxation in our DFT code, 5 runs (260 atoms): 470 to 1,862 s each on 32 vCPUs (AMD EPYC, AMD EPYC 9755, Intel Xeon).", "HSE06 single point with a search for lower states in our DFT code, 5 runs (260 atoms): 64 to 152 s each on one H100.", "HISS single point with a search for lower states in our DFT code, 3 runs (260 atoms): 82 to 131 s each on one H100.", "HISS single point with a search for lower states in our DFT code (260 atoms): 1,479 s on 32 vCPUs (AMD EPYC).", "TASK single point with a search for lower states in our DFT code, 3 runs (260 atoms): 19 to 32 s each on one H100.", "TASK single point with a search for lower states in our DFT code (260 atoms): 177 s on 32 vCPUs (AMD EPYC).", "r²SCAN relaxation in our DFT code (260 atoms): 18 s on one H100.", "HSE06 relaxation in our DFT code, 4 runs (520 atoms): 41 to 143 s each on one H100."]}